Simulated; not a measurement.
{"formula": "Pb2HgNpO6", "space_group": "R3", "property": "orbital make-up of the electronic states", "method": {"name": "r²SCAN, with Löwdin's projections of the states", "program": "our DFT code", "known_error": "In our tests on 61 crystals, our DFT code and VASP agreed within 0.05 eV on a centre and 1 point on a share nine times in ten, but another choice of orbitals often changes a share by 10 to 60% of itself, and typically moves a centre by 0.1 eV, or by 0.3 for an early metal's d and 0.7 for a metal's p."}, "notes": ["Our DFT code projects the states on free atoms' orbitals, made orthogonal by Löwdin's method, and our own script averages over energy, so counts and shares are approximate.", "A shell's centre is the mean energy of the middle 80% of its filled states, over all its element's atoms, and its marks are the means around their 10% and 90% points. Its count includes its share of the bonds, so a formally empty shell has one too.", "What a shell has below the lowest energy that is counted, as in the 2s bands of N, O and F, is left out, so its count can be short.", "Energies are from the valence-band top, and states are counted down to −12 eV, or −17 for Pb 6s and Hg 5d. A shell may have gaps between its marks, so its centre is a mean and needn't be a level. Weight in a distant band can pull a mark far out, and the centre too.", "In reality the 5f states of Np are much changed by spin–orbit coupling and by correlation, which are left out, so their figures are only a rough guide.", "The shares of the highest filled and the lowest empty state are means over any states that are degenerate with them. Those within 0.3 eV can differ, since a flatter band nearby can outweigh that state.", "The rest of the states lies in shells that aren't named, such as most elements' outer s, or in no orbital, as between the atoms. Most metals' empty p shells aren't projected on, so their neighbours' counts and shares take in part of that weight.", "The d shell of Np is wide enough to take in part of the neighbours' states, so its weight in the filled states can be too high.", "These states are calculated without spin–orbit coupling, which would split Hg 5d and Pb 6p.", "The remaining notes are on the crystal's structure and ground state.", "A partly filled 5f shell has several states in r²SCAN, and a calculation can end in one that is up to 0.1 eV per atom above the lowest, with another gap and another ranking of the magnetic orders.", "The ground state's moments on neptunium are the spins alone, without the orbital moments that spin–orbit coupling brings. The real moments on neptunium, and their order, may be quite different, or they may vanish.", "r²SCAN puts the filled 5f levels of neptunium too high and the empty ones too low, so the real gap may be much wider than r²SCAN's, as it was by 1.5 to 2 eV in our tests of three dioxides.", "With spin–orbit coupling a gap in r²SCAN is usually too narrow, so it needn't be nearer the real one than the gap without.", "r²SCAN can choose the wrong magnetic order, or give one to a crystal that really has none."], "structure": {"cell": {"a": 6.082, "c": 14.751}, "sites": [["Pb", "3a", 0, 0, 0], ["Pb", "3a", 0, 0, 0.4915], ["Hg", "3a", 0, 0, 0.2293], ["Np", "3a", 0, 0, 0.7178], ["O", "9b", 0.0101, 0.4184, 0.4553], ["O", "9b", 0.0965, 0.7171, 0.2959]], "relaxed_in": "r²SCAN", "starting_structure": "a calculated one from the Alexandria database"}, "values": {"filled_shells": {"Pb 6s": {"electrons_per_atom": 1.9, "centre_eV": -5.76, "lower_mark_eV": -7.5, "upper_mark_eV": -0.8}, "Pb 6p": {"electrons_per_atom": 0.9, "centre_eV": -3.23, "lower_mark_eV": -5.1, "upper_mark_eV": -1.5}, "Hg 5d": {"electrons_per_atom": 9.9, "centre_eV": -5.35, "lower_mark_eV": -6.0, "upper_mark_eV": -2.6}, "Np 6d": {"electrons_per_atom": 1.7, "centre_eV": -3.98, "lower_mark_eV": -7.1, "upper_mark_eV": -1.7}, "Np 5f": {"electrons_per_atom": 3.6, "centre_eV": -1.48, "lower_mark_eV": -3.5, "upper_mark_eV": 0.0}, "O 2p": {"electrons_per_atom": 4.7, "centre_eV": -2.47, "lower_mark_eV": -5.1, "upper_mark_eV": -0.8}}, "shares_within_0.3_eV_of_the_valence_band_top_percent": {"Np 5f": 94, "O 2p": 4, "Pb 6s": 1, "the rest": 1}, "shares_within_0.3_eV_of_the_conduction_band_bottom_percent": {"Np 5f": 68, "O 2p": 8, "Pb 6p": 4, "Np 6d": 1, "the rest": 19}, "shares_of_the_highest_filled_state_percent": {"Np 5f": 95, "O 2p": 3, "Pb 6s": 2, "the rest": 1}, "shares_of_the_lowest_empty_state_percent": {"Np 5f": 70, "O 2p": 4, "Pb 6p": 3, "the rest": 22}}, "ground_state": {"method": "r²SCAN", "program": "our DFT code", "energy_above_hull_meV_per_atom": 65, "magnetic_order": "antiferromagnetic"}, "run_times": {"this_property": ["Our DFT code, r²SCAN single point with density of states (20 atoms, 5×5×5 k-mesh, 11×11×11 k-mesh for the density of states, spin-polarised): 6.3 min on 16 vCPUs (Intel Xeon)."]}}